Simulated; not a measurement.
{"formula": "Ta6VRu5", "space_group": "Cmmm", "property": "Bader charges", "method": {"name": "r²SCAN, with Bader's analysis of the density", "program": "our DFT code", "known_error": "In our tests on over 100 crystals, our DFT code's and VASP's mean charges of an element differed by 0.01 e in the median, and by about 0.3 e at most, in perchlorates, where our DFT code's match a calculation with all the electrons."}, "notes": ["Sites are numbered by element in the order of the structure's list, and are given only where an element's atoms differ by 0.05 e or more.", "A Bader charge is not an oxidation state: in a salt it's usually smaller, and in an alloy it also counts how the atoms share the space.", "Our own script averages the atoms' charges, and gives any maximum of the density on a bond between two like atoms of a non-metal or metalloid to those atoms.", "Electrons between the atoms, as in an electride, count as an atom's unless the density has a maximum there.", "The values leave out spin–orbit coupling."], "caution": "The crystal's structure or ground state is in some doubt; see the notes after the results.", "structure": {"cell": {"a": 4.425, "b": 13.309, "c": 6.36}, "sites": [["Ta", "4k", 0, 0, 0.2443], ["Ta", "8n", 0, 0.3368, 0.2461], ["V", "2b", 0.5, 0, 0], ["Ru", "2c", 0.5, 0, 0.5], ["Ru", "4i", 0, 0.1694, 0], ["Ru", "4j", 0, 0.168, 0.5]], "relaxed_in": "r²SCAN", "starting_structure": "a calculated one from the Alexandria database"}, "values": {"mean_charges_e": {"Ta": 0.99, "V": 0.36, "Ru": -1.27}, "charges_of_unlike_sites_e": {"Ta1": 0.89, "Ta2": 1.05, "Ru1": -1.32, "Ru2": -1.33, "Ru3": -1.17}, "mean_basin_volumes_Å3": {"Ta": 14.1, "V": 11.4, "Ru": 18.3}}, "ground_state": {"method": "r²SCAN", "program": "our DFT code", "energy_above_hull_meV_per_atom": 25, "magnetic_order": "ferromagnetic", "kind_of_order_is_decided_in_this_method": false}, "notes_on_the_results": {"notes": ["The remaining notes are on the crystal's structure and ground state.", "The magnetic order is undecided, since the lowest states are too close to rank with confidence. DFT often gives a metal weak moments that the real one lacks, so this one's may not be real."]}, "run_times": {"this_property": ["Our DFT code, r²SCAN single point with Bader charges (12 atoms, 480 k-points, spin-polarised): 72 s on 16 vCPUs (AMD EPYC)."]}}